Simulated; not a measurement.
{"formula": "Cu2CdGeS4", "space_group": "Pmn2_1", "property": "self-trapping of a carrier as a small polaron", "of": {"carrier": "hole"}, "method": {"name": "r²SCAN supercell at one k-point, searched from several distortions in PBEsol, with the carrier's self-interaction avoided by taking its energy from an orbital of the distorted, neutral cell and its forces from a run with a twentieth of it", "program": "VASP 6.6.1, with our DFT code for the permittivities", "known_error": "In 34 cases in oxides and halides, of which only three were free holes, it agreed with measurement on whether a carrier traps itself."}, "notes": ["A starting distortion around a single atom was calculated for Cu and S, and for no other element.", "Only a few of the crystal's bonds and sites were distorted, so a trap elsewhere isn't ruled out.", "The remaining notes are on the crystal's structure and ground state.", "r²SCAN puts Cu's and Ag's filled d levels too high, so such a compound's gap is typically 0.6 to 1.1 eV too narrow, and can close."], "structure": {"cell": {"a": 7.698, "b": 6.536, "c": 6.293}, "sites": [["Cu", "4b", 0.2494, 0.172, 0], ["Cd", "2a", 0, 0.3423, 0.498], ["Ge", "2a", 0, 0.6776, 0.9958], ["S", "2a", 0, 0.3451, 0.9027], ["S", "2a", 0, 0.7047, 0.3523], ["S", "4b", 0.2304, 0.8449, 0.863]], "relaxed_in": "r²SCAN", "starting_structure": "a measured one from the Crystallography Open Database"}, "values": {"trapping_energy_eV": 0.0}, "ground_state": {"method": "r²SCAN", "program": "our DFT code", "energy_above_hull_meV_per_atom": 0, "magnetic_order": "none"}, "notes_on_the_results": {"notes": ["The supercell has 64 atoms, and its images lie 11.9 Å apart. In that cell, at one mean-value k-point, away from Γ, VASP relaxed eight starting distortions with PBEsol, in which none bound the hole, and then the likeliest of them with r²SCAN. In r²SCAN, at that k-point, the undistorted cell's highest filled orbital is 67% on Cu and 30% on S, counting only what lies within spheres about the atoms.", "No self-trapped hole was found. From the likeliest starting structure it spread too far to count as localised in both functionals, even when the forces that it exerts on the atoms were artificially increased. So the trapping energy is given as 0. A large polaron, wider than the cell, isn't ruled out."]}, "run_times": {"this_property": ["Our DFT code, r²SCAN single point (16 atoms, 36 k-points): 9 s on 4 vCPUs (AMD EPYC).", "Our DFT code, r²SCAN DFPT Γ-point phonons, permittivity and Born charges with their ground state (16 atoms, 72 k-points, 504-point k-mesh for the density and further k-points of its own for the field's response): 3.0 min on 16 vCPUs (AMD EPYC)."]}}